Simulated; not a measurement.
{"formula": "USn2Cl8", "space_group": "C2/m", "property": "Bader charges", "method": {"name": "r²SCAN+rVV10, with Bader's analysis of the density", "program": "our DFT code", "known_error": "In our tests on over 100 crystals, our DFT code's and VASP's mean charges of an element differed by 0.01 e in the median, and by about 0.3 e at most, in perchlorates, where our DFT code's match a calculation with all the electrons."}, "notes": ["A Bader charge is not an oxidation state: in a salt it's usually smaller, and in an alloy it also counts how the atoms share the space.", "Our own script averages the atoms' charges, and gives any maximum of the density on a bond between two like atoms of a non-metal or metalloid to those atoms.", "The values leave out spin–orbit coupling.", "The remaining notes are on the crystal's structure and ground state.", "A partly filled 5f shell has several states in r²SCAN, and a calculation can end in one that is up to 0.1 eV per atom above the lowest, with another gap and another ranking of the magnetic orders. In our tests against measurement, r²SCAN bound uranium's fluorides and chlorides too strongly, by 0.06 to 0.24 eV per atom, and most at its highest valences.", "The ground state's moments on uranium are the spins alone, without the orbital moments that spin–orbit coupling brings. The real moments on uranium, and their order, may be quite different, or they may vanish.", "r²SCAN puts the filled 5f levels of uranium too high and the empty ones too low, so the real gap may be much wider than r²SCAN's, as it was by 1.5 to 2 eV in our tests of three dioxides.", "With spin–orbit coupling a gap in r²SCAN+rVV10 is usually too narrow, so it needn't be nearer the real one than the gap without.", "r²SCAN+rVV10 can choose the wrong magnetic order, or give one to a crystal that really has none."], "values": {"mean_charges_e": {"U": 2.4, "Sn": 1.37, "Cl": -0.64}, "mean_basin_volumes_Å3": {"U": 19.0, "Sn": 23.9, "Cl": 32.1}}, "structure": {"cell": {"a": 12.224, "b": 9.285, "c": 6.188, "beta": 108.64}, "sites": [["U", "2a", 0, 0, 0], ["Sn", "4i", 0.3586, 0, 0.7193], ["Cl", "4i", 0.1251, 0, 0.7328], ["Cl", "4i", 0.4062, 0, 0.1574], ["Cl", "8j", 0.1429, 0.1982, 0.2421]], "relaxed_in": "r²SCAN+rVV10", "starting_structure": "a calculated one from the Alexandria database"}, "ground_state": {"method": "r²SCAN+rVV10", "program": "our DFT code", "energy_above_hull_meV_per_atom": 42, "magnetic_order": "antiferromagnetic"}, "notes_on_the_results": {"notes": ["The basins leave out 3% of the cell, where the density is under 0.001 electrons per bohr³."]}, "run_times": {"this_property": ["Our DFT code, r²SCAN+rVV10 single point with Bader charges (22 atoms, 63 k-points, spin-polarised): 3.0 min on 16 vCPUs (Intel Xeon)."]}}